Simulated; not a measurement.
{"formula": "CsSrCdBr5", "space_group": "C2/c", "property": "effective masses", "method": {"name": "r²SCAN+rVV10 without spin–orbit coupling or phonons, as the bare bands' conductivity masses, averaged over each edge's carriers at 300 K", "program": "The DFT code and BoltzTraP2 26.3.1", "known_error": "We have no test on bands as narrow as its holes', whose masses depend strongly on the functional, and whose real carriers often hop as small polarons, while in our tests the electrons' masses of 12 semiconductors were 8% off HSE06's."}, "notes": ["A carrier's mass is the harmonic mean over directions.", "The distance to the next band is the least at one k-point, among the states within 0.1 eV of the edge.", "A density-of-states mass gives the effective density of states at 300 K, and can lie under the conductivity mass where a band isn't parabolic.", "The remaining notes are on the crystal's structure and ground state.", "The gap of a halide in r²SCAN+rVV10 is typically 25 to 35% too narrow, by our tests."], "structure": {"cell": {"a": 9.733, "b": 13.297, "c": 10.553, "beta": 112.19}, "sites": [["Cs", "4e", 0, 0.3538, 0.25], ["Sr", "4a", 0, 0, 0], ["Cd", "4e", 0, 0.6842, 0.25], ["Br", "4e", 0, 0.0924, 0.25], ["Br", "8f", 0.1193, 0.2101, 0.6109], ["Br", "8f", 0.1809, 0.4269, 0.9503]], "relaxed_in": "r²SCAN+rVV10", "starting_structure": "a calculated one from the Alexandria database"}, "values": {"electron_mass_mₑ": 0.46, "electron_masses_by_direction_mₑ": {"along [10−1]": 0.5, "across that direction": 0.44}, "electron_density_of_states_mass_mₑ": 0.45, "effective_density_of_conduction_states_at_300_K_per_cm3": 7.5e+18, "conduction_bottom_at": "Γ", "distance_to_the_next_conduction_band_eV": 0.72, "hole_mass_mₑ": 4.4, "hole_masses_by_direction_mₑ": {"at 17° from the normal to the ab plane": 2.7, "along b": 5.5, "at 17° from a": 8.1}, "hole_density_of_states_mass_mₑ": 3.7, "effective_density_of_valence_states_at_300_K_per_cm3": 1.8e+20, "valence_top_at": "Γ", "distance_to_the_next_valence_band_eV": 0.0}, "ground_state": {"method": "r²SCAN+rVV10", "program": "dft", "energy_above_hull_meV_per_atom": 79, "magnetic_order": "none"}, "run_times": {"this_property": ["r²SCAN+rVV10 single point with band energies, 5 runs (16 atoms, 18 k-points): from 17 s (bands at 33 k-points) to 90 s (bands at 320 k-points) on 16 vCPUs (Intel Xeon), summing to 4.2 min.", "BoltzTraP2, band interpolation and Boltzmann transport (16 atoms, 12 bands, 347 irreducible k-points): 5 s on 4 vCPUs (AMD EPYC).", "Together these used 68 vCPU-minutes."]}}